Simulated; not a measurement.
{"material": "amorphous SiO₂/largely crystalline HfO₂ with an oxide layer of 75% Ca and 25% V", "family": "dipole layers between amorphous silica and largely crystalline hafnia", "design": {"dopant": "Ca", "codopant": "V", "share": 25}, "added_cations_1e14_per_cm2": {"Ca": 5.44, "V": 1.81}, "method": "Learned potentials made this structure. NEP89 quenched the two films, and PET-MAD relaxed them, and then, with every mass set to 25 u, melted the middle of the stack at 5000 K, held it at 3200 K for 4.5 ps, cooled it to 1400 K in 9 ps and then to 100 K, and relaxed it. r²SCAN at 500 eV (PAW, Γ point, dipole correction) then relaxed it for up to 12 steps, towards 0.12 eV/Å. Atoms tagged 0 stayed where the potentials put them, and those tagged 2 moved as one body. The undoped stacks' and crystalline oxides' values were calculated beforehand in the DFT code, with the same PAW files. A threshold shift is the vacuum step of a blank, which is the same stack with a layer of HfO₂, less this stack's.", "check_against_measurements": "This method missed its check: for six elements, differences between mean shifts were 0.32 V off, where 0.25 was allowed and predicting no change gives 0.44. That supports a large change's direction, and not its size. The other quantities are unchecked. No measured shift was compared for Ca. No measured shift was compared for V.", "limits": "There is no silicon channel, gate metal or fixed charge, and the layer was put at the interface by hand. The potentials have no explicit long-range electrostatics. PET-MAD's energies favour large dipoles more than r²SCAN's do, so it probably exaggerates differences between layers. The slab's free faces can set its gap. The melt's height is fixed by an assumed volume for each oxide, which the added thickness mostly repeats.", "note": "This is one small glass. Its step scatters from glass to glass by 0.6 to 1.2 V, depending on the layer, so only the mean of many is a prediction. A state's shares are as the DFT code divides it among the atoms, and another division would give other shares.", "zero_of_the_shifts": "The blank only adds HfO₂ to HfO₂, which should shift nothing, yet its vacuum step lies 0.26 ± 0.05 V from that of the stack with no layer, for an unknown cause. So the zero of these shifts is unsure by about that much, and those from the blank were mostly more negative than the measured ones.", "threshold_shift_of_all_cells_V": {"mean": -0.585, "standard_error": 0.078, "cells": 127, "mean_from_the_stack_with_no_layer": -0.326}, "r2SCAN": {"vacuum_step_hafnia_less_silica_eV": -0.913, "slab_gap_eV": 2.527, "highest_filled_state_shares": {"Si": 0.0, "O": 0.96, "Hf": 0.04, "Ca": 0.0, "V": 0.0}, "lowest_empty_state_shares": {"Si": 0.0, "O": 0.27, "Hf": 0.02, "Ca": 0.01, "V": 0.7}, "threshold_shift_V": -0.483, "largest_force_left_eV_per_angstrom": 0.089, "dopants": {"Ca": {"effective_coordination_number": 4.73, "oxygen_bond_angstrom": 2.328, "share_of_its_oxygens_on_Si": 0.42, "share_of_its_oxygens_on_Hf": 0.58}, "V": {"effective_coordination_number": 3.75, "oxygen_bond_angstrom": 1.711, "share_of_its_oxygens_on_Si": 0.25, "share_of_its_oxygens_on_Hf": 0.62}}, "Si_O_Si_bridges": 42, "oxygens_on_one_Si": 12, "O_O_bonds": 0}, "structure_from_the_learned_potentials": {"cell_angstrom": [10.5, 10.5, 29.0], "elements": "Si O O Si O O O O O O O O O O Si O O O O Si O Si O Si O O O Si O O Si O Si Si O O O O O Si O O Si Si Si Si Si O O O O O O Si Si O O O Si Si Si Si O O O O O O Si Si O O O O Hf O O Hf Hf O O Hf O O O O O Hf Hf O O Hf Hf O O Hf O O O O O Hf O O O Hf Hf Hf O O Hf O O O Hf O O O O O O O O Hf O Hf Hf Hf Hf O O O O O O O O Hf Hf Hf Hf O O O O O Ca O V O Ca O O Ca O O Ca V Ca O O Ca O", "tags": "1001111100110100100000001010110110011001000101000001100100111100111110012212212222211111122211212111212122211212122211221122112121112212122211111111111111111111111", "positions_angstrom": [[5.568, 4.763, 9.863], [6.033, 1.217, 6.368], [3.886, 8.082, 8.684], [3.259, 5.211, 11.862], [1.197, 1.863, 11.779], [10.296, 7.313, 11.447], [10.236, 0.752, 9.649], [5.731, 3.239, 10.196], [4.447, 2.524, 8.095], [1.002, 2.716, 5.332], [3.197, 3.601, 12.216], [7.693, 3.115, 12.038], [8.086, 0.843, 8.054], [1.735, 8.014, 9.987], [3.244, 1.565, 8.625], [6.092, 9.52, 7.901], [1.695, 5.573, 11.627], [9.304, 9.105, 8.103], [6.905, 5.936, 6.097], [1.547, 9.244, 5.935], [5.449, 5.414, 8.347], [9.769, 4.477, 8.564], [0.288, 3.91, 7.464], [2.596, 6.413, 6.058], [6.698, 0.867, 12.858], [10.462, 9.365, 5.656], [8.078, 9.873, 10.31], [6.982, 0.121, 7.071], [4.194, 8.494, 13.825], [4.251, 5.449, 10.593], [2.14, 1.703, 5.946], [9.432, 4.93, 11.732], [2.634, 8.297, 14.311], [4.805, 9.402, 8.872], [7.857, 9.764, 6.002], [8.866, 3.559, 9.578], [3.854, 1.202, 12.565], [8.753, 5.523, 7.874], [1.642, 5.239, 5.46], [2.808, 2.08, 11.75], [5.622, 3.816, 6.196], [9.032, 7.354, 6.04], [8.516, 5.862, 6.31], [8.035, 1.705, 12.816], [4.952, 2.414, 6.544], [0.11, 0.781, 11.238], [9.152, 8.893, 6.468], [4.192, 6.049, 6.039], [2.104, 0.169, 5.394], [2.278, 7.878, 5.353], [9.487, 4.816, 5.449], [3.078, 1.915, 10.155], [0.702, 9.841, 11.594], [5.515, 5.344, 6.711], [2.284, 7.912, 8.436], [5.329, 9.445, 10.375], [2.138, 6.531, 7.613], [2.01, 1.713, 7.582], [8.94, 10.387, 9.092], [1.094, 8.31, 11.47], [0.176, 5.759, 11.1], [8.184, 4.21, 10.938], [3.814, 0.082, 8.462], [1.738, 9.137, 7.539], [0.211, 5.387, 9.536], [9.312, 1.064, 12.121], [2.281, 9.717, 15.094], [5.424, 5.92, 15.276], [2.819, 10.432, 16.506], [0.465, 4.179, 5.874], [3.65, 2.209, 5.597], [8.554, 2.015, 14.345], [7.205, 10.129, 23.602], [1.957, 3.118, 23.619], [7.608, 8.278, 19.618], [1.958, 10.123, 23.607], [4.401, 6.615, 23.668], [1.963, 4.868, 19.544], [5.83, 3.118, 22.128], [9.645, 3.122, 23.665], [7.205, 3.126, 23.595], [0.585, 10.124, 22.136], [9.646, 6.625, 23.659], [3.612, 3.967, 15.953], [8.015, 4.56, 17.92], [6.381, 3.118, 15.743], [3.276, 2.71, 18.586], [3.458, 5.891, 16.721], [7.132, 5.112, 16.227], [1.957, 6.625, 23.618], [4.401, 3.113, 23.663], [0.587, 3.124, 22.144], [9.858, 10.359, 18.382], [8.655, 1.535, 18.305], [9.97, 4.873, 21.85], [4.477, 8.643, 18.923], [1.993, 8.371, 21.656], [0.659, 10.465, 19.912], [3.802, 9.336, 17.17], [9.167, 8.48, 18.119], [7.242, 8.372, 21.651], [7.755, 1.526, 16.384], [9.968, 8.374, 21.844], [0.71, 6.242, 19.893], [1.996, 4.876, 21.663], [8.5, 8.373, 23.233], [3.249, 1.366, 23.241], [4.781, 2.844, 17.268], [5.41, 4.817, 17.761], [7.243, 4.881, 21.647], [2.242, 1.17, 19.583], [4.4, 10.116, 23.666], [9.755, 2.888, 16.419], [9.646, 10.123, 23.659], [8.496, 1.373, 23.23], [7.24, 1.374, 21.644], [8.496, 10.135, 19.871], [5.856, 6.854, 19.974], [9.969, 1.376, 21.846], [4.714, 1.366, 21.844], [3.424, 10.156, 19.658], [7.064, 5.356, 10.485], [4.719, 4.869, 21.853], [3.249, 8.365, 23.241], [6.282, 3.112, 20.001], [6.838, 5.057, 19.472], [8.497, 4.873, 23.233], [7.666, 8.807, 16.38], [5.831, 10.119, 22.133], [1.034, 3.151, 19.942], [6.156, 1.48, 17.812], [3.665, 1.283, 16.08], [1.993, 1.378, 21.656], [4.717, 8.367, 21.85], [8.104, 6.836, 16.375], [7.207, 6.624, 23.612], [8.606, 4.77, 14.811], [0.588, 6.624, 22.141], [5.836, 6.619, 22.138], [3.252, 4.866, 23.246], [7.1, 1.185, 19.582], [5.985, 9.968, 20.006], [1.745, 5.038, 17.509], [0.715, 3.588, 14.385], [3.536, 6.85, 18.48], [8.334, 6.433, 19.679], [1.651, 2.908, 16.49], [9.079, 10.352, 16.414], [5.467, 7.186, 13.928], [6.285, 6.894, 12.561], [9.799, 6.236, 18.046], [3.941, 5.803, 13.184], [1.573, 0.52, 17.472], [7.08, 8.011, 10.729], [2.585, 7.1, 15.403], [6.688, 0.032, 15.722], [4.734, 3.835, 14.03], [9.645, 3.419, 14.837], [5.039, 0.098, 14.199], [1.853, 8.059, 12.903], [6.598, 8.195, 14.692], [5.734, 1.139, 10.857], [6.407, 8.556, 17.931]]}, "structure_after_r2SCAN": {"cell_angstrom": [10.5, 10.5, 29.0], "elements": "Si O O Si O O O O O O O O O O Si O O O O Si O Si O Si O O O Si O O Si O Si Si O O O O O Si O O Si Si Si Si Si O O O O O O Si Si O O O Si Si Si Si O O O O O O Si Si O O O O Hf O O Hf Hf O O Hf O O O O O Hf Hf O O Hf Hf O O Hf O O O O O Hf O O O Hf Hf Hf O O Hf O O O Hf O O O O O O O O Hf O Hf Hf Hf Hf O O O O O O O O Hf Hf Hf Hf O O O O O Ca O V O Ca O O Ca O O Ca V Ca O O Ca O", "tags": "1001111100110100100000001010110110011001000101000001100100111100111110012212212222211111122211212111212122211212122211221122112121112212122211111111111111111111111", "positions_angstrom": [[5.538, 4.781, 9.864], [6.033, 1.217, 6.368], [3.886, 8.082, 8.684], [3.22, 5.241, 11.837], [1.169, 1.885, 11.754], [10.237, 7.328, 11.387], [10.231, 0.797, 9.61], [5.696, 3.26, 10.205], [4.447, 2.524, 8.095], [1.002, 2.716, 5.332], [3.161, 3.632, 12.193], [7.641, 3.15, 12.016], [8.086, 0.843, 8.054], [1.72, 8.024, 9.977], [3.244, 1.565, 8.625], [6.092, 9.52, 7.901], [1.656, 5.607, 11.632], [9.304, 9.105, 8.103], [6.905, 5.936, 6.097], [1.547, 9.244, 5.935], [5.449, 5.414, 8.347], [9.769, 4.477, 8.564], [0.288, 3.91, 7.464], [2.596, 6.413, 6.058], [6.663, 0.889, 12.818], [10.462, 9.365, 5.656], [8.126, 9.869, 10.316], [6.982, 0.121, 7.071], [4.111, 8.554, 13.682], [4.203, 5.459, 10.558], [2.14, 1.703, 5.946], [9.404, 4.933, 11.716], [2.576, 8.374, 14.249], [4.805, 9.402, 8.872], [7.857, 9.764, 6.002], [8.845, 3.565, 9.565], [3.82, 1.238, 12.562], [8.753, 5.523, 7.874], [1.642, 5.239, 5.46], [2.773, 2.11, 11.743], [5.622, 3.816, 6.196], [9.032, 7.354, 6.04], [8.516, 5.862, 6.31], [7.992, 1.737, 12.776], [4.952, 2.414, 6.544], [0.074, 0.816, 11.205], [9.152, 8.893, 6.468], [4.192, 6.049, 6.039], [2.104, 0.169, 5.394], [2.278, 7.878, 5.353], [9.487, 4.816, 5.449], [3.073, 1.917, 10.153], [0.638, 9.862, 11.544], [5.515, 5.344, 6.711], [2.284, 7.912, 8.436], [5.342, 9.448, 10.369], [2.138, 6.531, 7.613], [2.01, 1.713, 7.582], [8.95, 10.395, 9.083], [1.03, 8.332, 11.435], [0.143, 5.771, 11.092], [8.153, 4.224, 10.915], [3.814, 0.082, 8.462], [1.738, 9.137, 7.539], [0.209, 5.38, 9.534], [9.275, 1.118, 12.076], [2.24, 9.809, 15.011], [5.374, 6.002, 15.214], [2.784, 10.53, 16.42], [0.465, 4.179, 5.874], [3.65, 2.209, 5.597], [8.517, 2.077, 14.292], [7.147, 10.216, 23.502], [1.9, 3.205, 23.519], [7.563, 8.363, 19.525], [1.9, 10.21, 23.507], [4.343, 6.702, 23.568], [1.905, 4.927, 19.45], [5.772, 3.205, 22.028], [9.587, 3.209, 23.565], [7.147, 3.212, 23.495], [0.527, 10.21, 22.035], [9.589, 6.712, 23.559], [3.588, 4.043, 15.881], [7.959, 4.644, 17.82], [6.341, 3.211, 15.668], [3.221, 2.834, 18.512], [3.426, 5.971, 16.662], [7.098, 5.21, 16.134], [1.899, 6.712, 23.518], [4.343, 3.2, 23.563], [0.529, 3.211, 22.044], [9.808, 10.446, 18.302], [8.619, 1.64, 18.234], [9.912, 4.96, 21.75], [4.445, 8.75, 18.83], [1.936, 8.458, 21.555], [0.615, 10.551, 19.818], [3.768, 9.431, 17.071], [9.112, 8.562, 18.018], [7.184, 8.459, 21.55], [7.728, 1.62, 16.315], [9.91, 8.461, 21.744], [0.664, 6.314, 19.792], [1.939, 4.962, 21.562], [8.442, 8.46, 23.132], [3.191, 1.452, 23.14], [4.747, 2.947, 17.214], [5.361, 4.928, 17.677], [7.185, 4.968, 21.546], [2.188, 1.264, 19.491], [4.342, 10.202, 23.566], [9.752, 2.99, 16.335], [9.588, 10.21, 23.558], [8.438, 1.46, 23.129], [7.182, 1.461, 21.544], [8.44, 10.22, 19.773], [5.803, 6.953, 19.871], [9.911, 1.463, 21.745], [4.656, 1.453, 21.744], [3.383, 10.268, 19.555], [7.034, 5.373, 10.476], [4.661, 4.956, 21.753], [3.191, 8.452, 23.141], [6.208, 3.2, 19.891], [6.778, 5.151, 19.374], [8.439, 4.96, 23.132], [7.643, 8.892, 16.297], [5.773, 10.206, 22.033], [0.957, 3.229, 19.852], [6.113, 1.565, 17.722], [3.641, 1.375, 16.004], [1.935, 1.465, 21.556], [4.659, 8.454, 21.75], [8.088, 6.921, 16.233], [7.149, 6.711, 23.512], [8.552, 4.832, 14.716], [0.53, 6.711, 22.041], [5.778, 6.706, 22.038], [3.194, 4.953, 23.146], [7.052, 1.272, 19.487], [5.933, 10.049, 19.898], [1.707, 5.122, 17.416], [0.677, 3.689, 14.278], [3.492, 6.958, 18.391], [8.28, 6.518, 19.57], [1.63, 2.995, 16.382], [9.058, 10.458, 16.337], [5.386, 7.249, 13.857], [6.279, 6.95, 12.535], [9.76, 6.322, 17.941], [3.921, 5.855, 13.136], [1.545, 0.622, 17.378], [7.114, 8.022, 10.708], [2.554, 7.19, 15.347], [6.676, 0.121, 15.654], [4.73, 3.881, 13.988], [9.617, 3.502, 14.752], [5.017, 0.108, 14.187], [1.74, 8.09, 12.888], [6.458, 8.296, 14.666], [5.624, 1.156, 10.871], [6.368, 8.628, 17.828]]}, "run_times": ["melt and quench of 2 cells with the learned potential PET-MAD, 64 runs (163 atoms): 2,409 to 5,309 s each on 4 vCPUs (AMD EPYC, Intel Xeon).", "r²SCAN relaxation, 127 runs (163 atoms): 123 to 1,104 s each on 16 vCPUs (AMD EPYC, Intel Xeon).", "HSE06 single point, 4 runs (163 atoms): 705 to 958 s each on 16 vCPUs (AMD EPYC, Intel Xeon)."]}